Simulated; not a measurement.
{"material": "ScPd₂Ga on ZnO(0001)", "family": "contacts to zinc oxide and gallium oxide", "design": {"semiconductor": "ZnO", "face": "(0001)", "contact": "ScPd2Ga"}, "name": "ScPd₂Ga on ZnO(0001)", "semiconductor": "ZnO", "semiconductor_face": "(0001)", "contact": "ScPd2Ga", "contact_structure": "relaxed from COD 1523491", "contact_space_group": "Fm-3m", "spin": "none, so any magnetic order is left out", "terminating_element": null, "segregated_element": null, "method": "Periodic cells of alternating semiconductor and contact, each with two interfaces and its own orientation of the contact, which takes the strain. The learned potential PET-MAD chose each cell's endings and arrangement. Our DFT code then relaxed all but the semiconductor's middle in r²SCAN (PAW, 480 eV). A barrier joins r²SCAN's Fermi level to the bulk's HSE06 band edges through the electrostatic potential in that middle, with spin–orbit coupling in the valence edge. It is the named face's, and the interface energy is the mean of that face's and the opposite one's. The interface energy is against the bulk semiconductor and the strained contact, whose strain energy is the learned potential's, at the chemical potentials given, which are in the middle of any range that is left free, and against the pure element for any added atoms. That with no reservoir has each cell at the potentials that favour it least, of those that the two crystals allow. A relaxation has settled once its forces are under 0.12 eV/Å and the next step promises under 0.03 eV, or once they are under 0.35 eV/Å and two steps have gained under 0.03 eV.", "check_against_measurements": {"summary": "This method failed its comparison with measurements on such contacts. Against published electron barriers of 28 contacts on ZnO and β-Ga₂O₃, it was 0.57 eV off (root mean square), and 0.28 eV too low on average. The difference between two contacts was 0.75 eV off, which is worse than the 0.25 eV of predicting none, as it makes barriers vary with the metal far more than measured ones do. Compounds and interface energies are unchecked. That comparison came before the search was made to favour stoichiometric faces, and a rerun of most of its cases was still worse than predicting none. The calculated gaps of ZnO and β-Ga₂O₃ are only 2.50 and 4.19 eV, against a measured 3.35 (as quoted in Allen's thesis, University of Canterbury, 2008) and 4.88 (as quoted by Mock et al., Physical Review B 96, 245205, 2017), so hole barriers are probably too low. So these values are this method's, and aren't known to be a real contact's.", "properties": {}}, "notes": ["on this polar face the barrier is rough, as the potential's slope in the semiconductor's middle is followed in a straight line to the face", "every interface is clean and at 0 K; the search lets the outer 3 to 4 Å of each crystal mix, which for a reactive metal can take up most or all of the contact, as that may be only 11 Å thick", "the search is short and can miss the lowest arrangement, and the barriers have no image lowering or band bending", "the k-mesh is shifted to leave out the zone's centre, so states at a band's very edge aren't sampled; a negative barrier means that the Fermi level lies in the band, and its size is rough", "VASP supplied the band edges' small steps from the k-mesh to the true extrema, and the spin–orbit shift", "in choosing the cells, any more or less O than a stoichiometric face has was priced at whichever end of the semiconductor's range of chemical potentials favours it least", "the search could add or remove outer atoms, so the element that meets the contact needn't be the one that usually ends this face"], "caution": "Some of these results are doubtful; see the notes after them.", "electron_barrier_eV": -0.97, "hole_barrier_eV": 3.47, "hse06_band_gap_eV": 2.5, "interface_energy_J_per_m2": -2.69, "interface_energy_with_no_reservoir_J_per_m2": 0.77, "values_are": "means over the cells", "cells_without_a_result": 0, "barrier_standard_error_eV": 0.27, "barrier_standard_error_is": "from the 0.27 eV by which such a contact's cells usually scatter", "chemical_potentials_against_the_elements_eV": {"Zn": -1.64, "O": -1.64, "Sc": -1.2, "Pd": -0.6, "Ga": -1.2}, "cells": [{"contact_face": "(111)", "contact_strains_percent": [-4.4, -4.4], "area_angstrom2": 63.6, "formula": "Ga12O63Pd24Sc18Zn55", "electron_barrier_eV": -0.97, "hole_barrier_eV": 3.47, "interface_energy_J_per_m2": -2.69, "rough_electron_barrier_at_the_opposite_face_eV": -0.16, "depth_of_the_deepest_atom_whose_bonding_differs_from_the_bulks_angstrom": 5.1, "k_mesh": [4, 4, 1], "largest_force_eV_per_angstrom": 0.084, "relaxation_settled": true, "thickest_mixed_layer_angstrom": 2.3, "contact_atoms": 54, "contact_atoms_over_3.6_angstrom_from_the_semiconductors": 27, "structure_from_the_learned_potential": {"lattice_angstrom": [[-1.619, 8.415, 0.0], [-6.478, -5.61, 0.0], [1.994, 6.466, 36.566]], "species": ["Pd", "Pd", "Ga", "Ga", "Pd", "Pd", "Ga", "Ga", "Pd", "Pd", "Pd", "Pd", "Zn", "Sc", "O", "Sc", "Sc", "Sc", "O", "O", "O", "O", "O", "O", "O", "Zn", "Zn", "Zn", "Zn", "Zn", "O", "O", "O", "O", "O", "O", "O", "Zn", "Zn", "Zn", "Zn", "Zn", "Zn", "Zn", "O", "O", "O", "O", "O", "O", "O", "Zn", "Zn", "Zn", "Zn", "Zn", "Zn", "Zn", "O", "O", "O", "O", "O", "O", "O", "Zn", "Zn", "Zn", "Zn", "Zn", "Zn", "Zn", "O", "O", "O", "O", "O", "O", "O", "Zn", "Zn", "Zn", "Zn", "Zn", "Zn", "Zn", "O", "O", "O", "O", "O", "O", "O", "Zn", "Zn", "Zn", "Zn", "Zn", "Zn", "Zn", "O", "O", "O", "O", "O", "O", "O", "Zn", "Zn", "Zn", "Zn", "Zn", "Zn", "Zn", "Zn", "Zn", "Zn", "Zn", "O", "O", "O", "O", "O", "Zn", "Zn", "Zn", "O", "Sc", "Sc", "O", "O", "O", "O", "O", "Sc", "O", "Sc", "O", "Sc", "Sc", "Pd", "Pd", "Pd", "Pd", "Ga", "Ga", "Ga", "Ga", "Pd", "Pd", "Pd", "Pd", "Sc", "Sc", "Sc", "Sc", "Pd", "Pd", "Pd", "Pd", "Ga", "Ga", "Ga", "Ga", "Pd", "Pd", "Pd", "Pd", "Sc", "Sc", "Sc", "Sc"], "cartesian_positions_angstrom": [[-6.611, -2.967, -16.111], [-4.22, 4.027, -14.664], [-4.228, -2.528, -15.173], [-0.871, 0.21, -15.096], [-7.13, 1.314, -14.544], [-3.282, -0.301, -14.508], [-4.717, 1.652, -14.297], [-1.715, 4.562, -15.016], [-2.086, 2.232, -14.095], [-7.042, 4.111, -13.809], [-5.947, -1.15, -13.843], [-3.11, 6.236, -13.604], [-3.915, -2.374, -12.66], [-3.266, 3.71, -12.071], [-6.019, -4.75, -11.321], [-6.356, -3.156, -10.34], [-1.43, 0.42, -12.094], [-6.675, 1.822, -11.652], [-1.779, 2.583, -11.129], [-6.365, -0.051, -10.869], [-4.776, 2.705, -11.05], [-2.207, 7.077, -11.623], [-4.468, -2.529, -10.724], [-2.964, 0.005, -10.765], [-3.31, 4.976, -10.502], [-1.462, 5.1, -9.97], [-4.704, -0.644, -10.115], [-3.319, 1.788, -9.998], [-5.107, 4.337, -9.926], [-1.844, -1.491, -10.074], [-1.567, 4.685, -8.111], [-6.484, 1.891, -8.258], [-4.833, -0.883, -8.167], [-3.238, 1.868, -8.108], [-6.483, -3.668, -8.363], [-4.922, 4.628, -8.041], [-1.615, -1.026, -8.207], [-8.068, 2.798, -7.656], [-1.605, 2.809, -7.493], [-4.885, -2.746, -7.486], [-4.943, 2.722, -7.45], [-6.43, 0.113, -7.491], [-3.178, -0.035, -7.47], [-3.25, 5.53, -7.451], [-4.874, -2.791, -5.547], [-6.474, 0.021, -5.539], [-3.225, -0.01, -5.532], [-4.86, 2.796, -5.51], [-0.011, 0.015, -5.667], [-1.614, 2.8, -5.547], [-3.236, 5.601, -5.517], [-6.48, -3.764, -4.893], [-1.601, 4.67, -4.89], [-4.862, -0.921, -4.884], [-6.515, 1.893, -4.896], [-1.586, -0.929, -4.899], [-3.236, 1.867, -4.887], [-4.872, 4.672, -4.891], [-6.478, -3.74, -2.929], [-1.619, 4.675, -2.929], [-4.858, -0.935, -2.929], [-6.478, 1.87, -2.929], [-1.619, -0.935, -2.929], [-3.239, 1.87, -2.929], [-4.858, 4.675, -2.929], [-4.858, -2.805, -2.296], [-6.478, 0.0, -2.296], [-3.239, 0.0, -2.296], [-4.858, 2.805, -2.296], [0.0, 0.0, -2.296], [-1.619, 2.805, -2.296], [-3.239, 5.61, -2.296], [-4.858, -2.805, -0.316], [-6.478, 0.0, -0.316], [-3.239, 0.0, -0.316], [-4.858, 2.805, -0.316], [0.0, 0.0, -0.316], [-1.619, 2.805, -0.316], [-3.239, 5.61, -0.316], [-6.478, -3.74, 0.316], [-1.619, 4.675, 0.316], [-4.858, -0.935, 0.316], [-6.478, 1.87, 0.316], [-1.619, -0.935, 0.316], [-3.239, 1.87, 0.316], [-4.858, 4.675, 0.316], [-6.478, -3.74, 2.296], [-1.619, 4.675, 2.296], [-4.858, -0.935, 2.296], [-6.478, 1.87, 2.296], [-1.619, -0.935, 2.296], [-3.239, 1.87, 2.296], [-4.858, 4.675, 2.296], [-4.858, -2.805, 2.929], [-6.478, 0.0, 2.929], [-3.239, 0.0, 2.929], [-4.858, 2.805, 2.929], [0.0, 0.0, 2.929], [-1.619, 2.805, 2.929], [-3.239, 5.61, 2.929], [-4.858, -2.736, 4.934], [-6.477, -0.034, 4.995], [-3.247, 0.011, 4.922], [-4.877, 2.802, 4.932], [0.062, 0.042, 4.89], [-1.655, 2.791, 4.947], [-3.242, 5.546, 4.891], [-6.478, -3.692, 5.504], [-1.631, 4.629, 5.563], [-4.819, -0.915, 5.664], [-6.456, 1.848, 5.531], [-1.588, -0.88, 5.486], [-3.268, 1.869, 5.58], [-4.906, 4.659, 5.481], [-1.635, 1.891, 8.323], [-8.301, 2.484, 7.567], [-3.351, 6.096, 7.312], [-6.388, -0.144, 7.955], [-6.395, -3.853, 7.476], [-3.433, 1.888, 7.563], [-1.818, -0.112, 8.731], [-6.469, 1.81, 7.619], [-1.768, 4.781, 7.715], [-3.84, 0.053, 8.351], [-4.98, 2.963, 8.182], [-4.946, -2.61, 8.09], [-4.864, 4.857, 7.535], [-2.488, 4.429, 9.581], [-2.0, -0.546, 10.624], [-3.839, 0.377, 10.372], [-4.986, -2.807, 10.071], [-4.35, 3.397, 10.104], [-1.778, 2.596, 10.201], [-3.459, 5.877, 10.653], [-5.156, 4.891, 11.18], [-8.237, 2.491, 11.252], [-3.544, 1.998, 11.334], [-7.231, -0.532, 10.462], [-6.566, -2.318, 11.119], [-1.252, 6.402, 11.951], [-1.135, 0.728, 13.027], [-1.873, 3.704, 13.358], [-5.27, -3.248, 13.309], [-5.486, 1.022, 13.351], [-3.545, 5.694, 13.85], [-7.049, 2.888, 14.326], [-6.12, -1.195, 14.354], [-3.073, 1.608, 14.283], [-4.664, 3.545, 13.72], [-7.064, -3.575, 15.459], [-7.842, 0.59, 15.076], [-3.565, -0.913, 13.62], [-1.709, -0.462, 15.646], [-4.333, -3.062, 15.847], [-2.412, 3.914, 16.0], [-5.29, 1.146, 16.003], [-6.23, -1.253, 17.052], [-2.95, 1.573, 17.135], [-7.075, 2.986, 16.952], [-3.794, 5.779, 17.33], [-6.999, -3.502, 18.066], [-3.856, -0.759, 17.994], [-7.784, 0.614, 17.894], [-4.676, 3.417, 17.898], [-1.351, -0.279, 18.444], [-4.584, -3.102, 18.85], [-2.224, 3.911, 18.841], [-5.402, 1.135, 18.829], [-3.685, 6.135, 20.154], [-7.273, 2.922, 19.949], [-2.782, 1.348, 20.123], [-6.242, -1.226, 20.016]]}, "structure_relaxed_in_r2scan": {"lattice_angstrom": [[-1.619, 8.415, 0.0], [-6.478, -5.61, 0.0], [2.021, 6.427, 36.488]], "species": ["Pd", "Pd", "Ga", "Ga", "Pd", "Pd", "Ga", "Ga", "Pd", "Pd", "Pd", "Pd", "Zn", "Sc", "O", "Sc", "Sc", "Sc", "O", "O", "O", "O", "O", "O", "O", "Zn", "Zn", "Zn", "Zn", "Zn", "O", "O", "O", "O", "O", "O", "O", "Zn", "Zn", "Zn", "Zn", "Zn", "Zn", "Zn", "O", "O", "O", "O", "O", "O", "O", "Zn", "Zn", "Zn", "Zn", "Zn", "Zn", "Zn", "O", "O", "O", "O", "O", "O", "O", "Zn", "Zn", "Zn", "Zn", "Zn", "Zn", "Zn", "O", "O", "O", "O", "O", "O", "O", "Zn", "Zn", "Zn", "Zn", "Zn", "Zn", "Zn", "O", "O", "O", "O", "O", "O", "O", "Zn", "Zn", "Zn", "Zn", "Zn", "Zn", "Zn", "O", "O", "O", "O", "O", "O", "O", "Zn", "Zn", "Zn", "Zn", "Zn", "Zn", "Zn", "Zn", "Zn", "Zn", "Zn", "O", "O", "O", "O", "O", "Zn", "Zn", "Zn", "O", "Sc", "Sc", "O", "O", "O", "O", "O", "Sc", "O", "Sc", "O", "Sc", "Sc", "Pd", "Pd", "Pd", "Pd", "Ga", "Ga", "Ga", "Ga", "Pd", "Pd", "Pd", "Pd", "Sc", "Sc", "Sc", "Sc", "Pd", "Pd", "Pd", "Pd", "Ga", "Ga", "Ga", "Ga", "Pd", "Pd", "Pd", "Pd", "Sc", "Sc", "Sc", "Sc"], "cartesian_positions_angstrom": [[-6.626, -2.944, -16.073], [-4.237, 4.002, -14.68], [-4.252, -2.498, -15.141], [-0.849, 0.281, -15.068], [-7.155, 1.366, -14.558], [-3.222, -0.302, -14.481], [-4.722, 1.594, -14.234], [-1.663, 4.567, -14.998], [-2.112, 2.254, -14.062], [-7.008, 4.131, -13.755], [-5.875, -0.998, -13.815], [-3.099, 6.2, -13.58], [-3.935, -2.329, -12.67], [-3.292, 3.691, -12.082], [-6.011, -4.744, -11.383], [-6.355, -3.153, -10.383], [-1.437, 0.415, -12.108], [-6.681, 1.796, -11.66], [-1.787, 2.594, -11.117], [-6.38, -0.093, -10.876], [-4.799, 2.694, -11.026], [-2.214, 7.066, -11.602], [-4.456, -2.535, -10.732], [-2.961, 0.016, -10.751], [-3.318, 4.973, -10.516], [-1.483, 5.078, -9.99], [-4.701, -0.644, -10.135], [-3.307, 1.799, -10.0], [-5.103, 4.332, -9.919], [-1.868, -1.501, -10.082], [-1.561, 4.676, -8.113], [-6.482, 1.888, -8.247], [-4.835, -0.895, -8.179], [-3.231, 1.862, -8.102], [-6.47, -3.67, -8.404], [-4.917, 4.621, -8.031], [-1.617, -1.036, -8.21], [-8.071, 2.801, -7.672], [-1.59, 2.796, -7.509], [-4.887, -2.755, -7.494], [-4.934, 2.715, -7.447], [-6.429, 0.104, -7.505], [-3.18, -0.043, -7.484], [-3.242, 5.525, -7.454], [-4.879, -2.795, -5.548], [-6.472, 0.012, -5.537], [-3.222, -0.01, -5.535], [-4.862, 2.792, -5.495], [-0.012, 0.02, -5.655], [-1.609, 2.797, -5.561], [-3.236, 5.599, -5.511], [-6.48, -3.762, -4.899], [-1.6, 4.667, -4.898], [-4.858, -0.922, -4.893], [-6.518, 1.886, -4.905], [-1.587, -0.931, -4.906], [-3.232, 1.865, -4.896], [-4.874, 4.674, -4.898], [-6.478, -3.74, -2.929], [-1.619, 4.675, -2.929], [-4.858, -0.935, -2.929], [-6.478, 1.87, -2.929], [-1.619, -0.935, -2.929], [-3.239, 1.87, -2.929], [-4.858, 4.675, -2.929], [-4.858, -2.805, -2.296], [-6.478, 0.0, -2.296], [-3.239, 0.0, -2.296], [-4.858, 2.805, -2.296], [0.0, 0.0, -2.296], [-1.619, 2.805, -2.296], [-3.239, 5.61, -2.296], [-4.858, -2.805, -0.316], [-6.478, 0.0, -0.316], [-3.239, 0.0, -0.316], [-4.858, 2.805, -0.316], [0.0, 0.0, -0.316], [-1.619, 2.805, -0.316], [-3.239, 5.61, -0.316], [-6.478, -3.74, 0.316], [-1.619, 4.675, 0.316], [-4.858, -0.935, 0.316], [-6.478, 1.87, 0.316], [-1.619, -0.935, 0.316], [-3.239, 1.87, 0.316], [-4.858, 4.675, 0.316], [-6.478, -3.74, 2.296], [-1.619, 4.675, 2.296], [-4.858, -0.935, 2.296], [-6.478, 1.87, 2.296], [-1.619, -0.935, 2.296], [-3.239, 1.87, 2.296], [-4.858, 4.675, 2.296], [-4.858, -2.805, 2.929], [-6.478, 0.0, 2.929], [-3.239, 0.0, 2.929], [-4.858, 2.805, 2.929], [0.0, 0.0, 2.929], [-1.619, 2.805, 2.929], [-3.239, 5.61, 2.929], [-4.868, -2.739, 4.936], [-6.481, -0.044, 4.993], [-3.257, 0.014, 4.926], [-4.892, 2.8, 4.938], [0.069, 0.035, 4.893], [-1.648, 2.802, 4.951], [-3.242, 5.544, 4.891], [-6.48, -3.697, 5.515], [-1.638, 4.642, 5.617], [-4.835, -0.91, 5.631], [-6.46, 1.825, 5.574], [-1.588, -0.88, 5.476], [-3.269, 1.882, 5.584], [-4.909, 4.667, 5.496], [-1.671, 1.855, 8.322], [-8.265, 2.521, 7.62], [-3.38, 6.13, 7.357], [-6.444, -0.134, 8.25], [-6.4, -3.843, 7.495], [-3.467, 1.862, 7.553], [-1.833, -0.154, 8.682], [-6.464, 1.796, 7.661], [-1.808, 4.79, 7.695], [-3.89, 0.034, 8.347], [-4.983, 2.977, 8.2], [-4.955, -2.592, 8.134], [-4.891, 4.876, 7.536], [-2.517, 4.412, 9.56], [-2.027, -0.525, 10.623], [-3.854, 0.402, 10.316], [-4.979, -2.812, 10.086], [-4.368, 3.429, 10.072], [-1.778, 2.596, 10.155], [-3.418, 5.901, 10.605], [-5.122, 4.937, 11.217], [-8.249, 2.483, 11.198], [-3.592, 2.009, 11.335], [-7.17, -0.492, 10.299], [-6.588, -2.298, 11.112], [-1.311, 6.36, 11.872], [-1.121, 0.778, 12.928], [-1.87, 3.743, 13.293], [-5.259, -3.227, 13.304], [-5.539, 1.015, 13.3], [-3.519, 5.679, 13.9], [-7.053, 2.875, 14.282], [-6.128, -1.175, 14.331], [-3.057, 1.636, 14.201], [-4.675, 3.542, 13.628], [-7.055, -3.586, 15.403], [-7.837, 0.592, 15.176], [-3.547, -0.901, 13.482], [-1.746, -0.426, 15.555], [-4.324, -3.088, 15.822], [-2.386, 3.871, 15.999], [-5.254, 1.159, 15.976], [-6.182, -1.241, 17.046], [-2.925, 1.562, 17.14], [-7.056, 2.972, 16.919], [-3.73, 5.785, 17.182], [-6.961, -3.51, 18.019], [-3.807, -0.782, 17.952], [-7.75, 0.609, 17.9], [-4.646, 3.43, 17.858], [-1.325, -0.285, 18.39], [-4.542, -3.11, 18.762], [-2.189, 3.904, 18.804], [-5.344, 1.124, 18.788], [-3.644, 6.122, 20.037], [-7.273, 2.916, 19.9], [-2.743, 1.32, 20.073], [-6.189, -1.226, 20.008]]}}], "notes_on_the_results": {"notes": ["in cell 1 one or more of the contact's atoms have at least four O neighbours, as in their oxide, which the mixed layer's thickness can miss; the barrier is that of this reacted interface", "in cell 1 the two interfaces together hold much more O than the semiconductor's formula gives, as the search could add and remove atoms; a real contact with less O to draw on could have another barrier", "at electron barriers under 0.37 eV the Fermi level is inside r²SCAN's own conduction band, whose electrons may hold the barrier up", "in its cell the two crystals have mixed, so the interface isn't abrupt: the barrier there is that of the mixed layer found, and not of the contact's own crystal and face, and the interface energy includes the heat of that reaction, as far as this thin cell and short search let it go", "the search could add or remove atoms at the chemical potentials given, as if from a reservoir, and the interface energy includes what that gained; had the two crystals been their only source, with pure elements left over, the same cells would give 0.77 J/m², or less if those elements reacted in turn"]}, "run_times": ["structure search with the learned potential PET-MAD (172 atoms): 732 s on 16 vCPUs (Intel Xeon).", "r²SCAN relaxation in our DFT code (172 atoms): 179 s on 16 vCPUs (AMD EPYC).", "r²SCAN single point in our DFT code (172 atoms): 996 s on 16 vCPUs (AMD EPYC)."]}